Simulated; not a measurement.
{"formula": "LiNp4O12", "space_group": "P-1", "property": "Bader charges", "method": {"name": "r²SCAN+U (U = 1 eV on Np), with Bader's analysis of the density", "program": "our DFT code", "known_error": "In our tests on over 100 crystals, our DFT code's and VASP's mean charges of an element differed by 0.01 e in the median, and by about 0.3 e at most, in perchlorates, where our DFT code's match a calculation with all the electrons."}, "notes": ["Sites are numbered by element in the order of the structure's list, and are given only where an element's atoms differ by 0.05 e or more.", "A Bader charge is not an oxidation state: in a salt it's usually smaller, and in an alloy it also counts how the atoms share the space.", "Our own script averages the atoms' charges, and gives any maximum of the density on a bond between two like atoms of a non-metal or metalloid to those atoms.", "The values leave out spin–orbit coupling.", "The remaining notes are on the crystal's structure and ground state.", "The ground state's moments on neptunium are the spins alone, without the orbital moments that spin–orbit coupling brings. The real moments on neptunium, and their order, may be quite different, or they may vanish.", "With spin–orbit coupling a gap in r²SCAN+U is usually too narrow, so it needn't be nearer the real one than the gap without.", "r²SCAN+U can choose the wrong magnetic order, or give one to a crystal that really has none.", "With a U, an order of the f orbitals can distort a crystal far more than it really does."], "values": {"mean_charges_e": {"Li": 0.92, "Np": 2.86, "O": -1.03}, "charges_of_unlike_sites_e": {"Np1": 2.88, "Np2": 2.91, "Np3": 2.9, "Np4": 2.77, "O1": -1.01, "O2": -1.09, "O3": -1.1, "O4": -0.99, "O5": -0.99, "O6": -1.01}, "mean_basin_volumes_Å3": {"Li": 3.7, "Np": 15.0, "O": 16.1}}, "structure": {"cell": {"a": 6.897, "b": 6.905, "c": 6.918, "alpha": 108.44, "beta": 107.89, "gamma": 109.07}, "sites": [["Li", "1a", 0, 0, 0], ["Np", "1b", 0, 0, 0.5], ["Np", "1c", 0, 0.5, 0], ["Np", "1d", 0.5, 0, 0], ["Np", "1h", 0.5, 0.5, 0.5], ["O", "2i", 0.0073, 0.2843, 0.6941], ["O", "2i", 0.1689, 0.1631, 0.3721], ["O", "2i", 0.1945, 0.8206, 0.0025], ["O", "2i", 0.2687, 0.5055, 0.1782], ["O", "2i", 0.3371, 0.0931, 0.808], ["O", "2i", 0.4159, 0.6848, 0.6855]], "relaxed_in": "r²SCAN+U (U = 1 eV on Np)", "starting_structure": "a calculated one from the Alexandria database"}, "ground_state": {"method": "r²SCAN+U", "program": "our DFT code", "energy_above_hull_meV_per_atom": 28, "magnetic_order": "ferrimagnetic"}, "notes_on_the_results": {"notes": ["The basins leave out 2% of the cell, where the density is under 0.001 electrons per bohr³.", "The remaining notes are on the crystal's structure and ground state.", "The crystal's relaxation began in space group Immm with 17 atoms in the primitive cell, and didn't keep that symmetry."]}, "run_times": {"this_property": ["Our DFT code, r²SCAN+U single point with Bader charges (17 atoms, 180 k-points, spin-polarised): 2.4 min on 16 vCPUs (Intel Xeon)."]}}